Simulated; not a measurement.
{"formula": "Ir2S3", "space_group": "Pbcn", "property": "point defect", "of": {"defect": "interstitial Li"}, "method": {"name": "DD-RSH-CAM supercell at one k-point, with the atoms held where r²SCAN left them after a search in PBEsol, and corrected for its size", "program": "VASP 6.6.1, with our DFT code for the band gap and the permittivities, our DFT code for the step to the valence-band top, and pydefect 0.10.1 for the correction", "known_error": "This sort of defect wasn't checked systematically, but donors' levels deeper than 0.1 eV were 0.4 eV from measured ones on average, and anion vacancies' 0.2 eV. Any check of this hybrid's levels against measurement, here or in the notes, used r²SCAN's step from the supercell's highest filled level to the valence-band top. None was repeated with the hybrid's own step, which is used here. That step is calculated in our DFT code, and is taken to be the same in VASP."}, "notes": ["Charges from +1 to −1 were calculated, in a supercell of 80 atoms whose images lie 12.1 Å apart. There, at one mean-value k-point, away from Γ, VASP relaxed nine defect structures with PBEsol, and then, with r²SCAN, the best at each charge that the defect held. A relaxation stops, often at its first step in the second functional, once it is predicted to gain under 4 meV more in the first or 8 meV in the second, and that gain is counted. One that runs out of steps may have up to 50 meV left. The size correction (after Kumagai and Oba) uses a static permittivity of 16.7 to 18.4 by axis.", "Only its likeliest places were calculated, so a lower one may have been missed. Only the nearest neighbours are listed, so longer bonds may be left out."], "caution": "Some of these results are doubtful; see the notes after them.", "structure": {"cell": {"a": 8.502, "b": 6.027, "c": 6.167}, "sites": [["Ir", "8d", 0.1078, 0.2493, 0.0297], ["S", "4c", 0, 0.5452, 0.25], ["S", "8d", 0.1502, 0.1093, 0.391]], "relaxed_in": "r²SCAN", "starting_structure": "a calculated one from the Materials Project"}, "values": {"host_band_gap_eV": 1.59, "stable_charges": [1, 0], "further_charges_may_be_stable": true, "transition_levels": [{"charges": "+1/0", "above_valence_band_eV": null, "below_conduction_band_eV": null}]}, "ground_state": {"method": "r²SCAN", "program": "our DFT code", "energy_above_hull_meV_per_atom": 0, "magnetic_order": "none"}, "notes_on_the_results": {"notes": ["VASP then ran DD-RSH-CAM on three of the defect's structures and on the perfect cell, with the atoms held. Those are the states that were stable in r²SCAN or might become so, and the hybrid hasn't tested any other charge. The valence-band top is the perfect cell's highest level, moved by DD-RSH-CAM's own step from its k-point to the true top, and the gap of 1.6 eV is DD-RSH-CAM's by our DFT code. These values leave out spin–orbit coupling, which narrows the ground state's gap by 0.04 eV. The step from the perfect cell's highest filled level to the valence-band top is 0.36 eV, by two DD-RSH-CAM runs in our DFT code on r²SCAN's structures: the perfect supercell at its one k-point, and the crystal's own cell on a k-mesh. Having only one k-point shifts that level, usually downwards through the exact exchange, and counting the step from it cancels that error. DD-RSH-CAM's share of exact exchange falls from 100% at short range to 6% at long range, which is the inverse of the crystal's electronic permittivity, and is half way between at 0.3 Å. Where a band edge is made of d levels whose shell isn't full, DD-RSH-CAM's gap can be far too wide: by 1 to 3 eV in the monoxides from MnO to NiO (Liu et al., 2020, J. Phys.: Condens. Matter 32, 015502). In our tests it is 0.7 eV too wide in TiO₂, whose shell is empty, and in LiCoO₂, whose cobalt has no moment, it is 6.5 eV where HSE06 gives 4.2.", "A carrier is widely spread in the hybrid. In so small a cell its exchange with itself and the size correction then make its level too deep, so that isn't settled.", "A charge of −1 isn't counted, since its last carriers are probably the band's own, which only so small a cell holds near the defect.", "As the Fermi level rises through the gap, the defect's charge seems to go from +1 to 0, then −1. (+1/0) isn't settled, and came out 1.40 eV above the valence-band top and 0.19 eV below the conduction-band bottom. (0/−1) isn't settled, and came out 1.57 eV above the valence-band top and 0.02 eV below the conduction-band bottom.", "Counting from the valence-band top, the study from r²SCAN's energies, in HSE06's gap of 1.8 eV, has (+1/0) shallow, about 0.053 eV from the conduction-band bottom by a hydrogen-like model.", "At a charge of +1, it has 4 S at 2.08 to 2.53 Å and 2 Ir at 2.29 to 2.41 Å. At a charge of 0, with one unpaired electron and 31% of the atoms' spin on two Ir, it has 4 S at 2.08 to 2.52 Å and 2 Ir at 2.30 to 2.41 Å. At a charge of −1, it has 4 S at 2.08 to 2.51 Å and 2 Ir at 2.30 to 2.41 Å.", "At a charge of 0 and −1 a carrier has a wide orbital, which in so small a cell gains up to 0.11 eV too much by exchange with itself, so it may be bound that much less.", "At a charge of −1 the defect has more electrons than its kind usually holds. The extra electrons may be trapped on the host's atoms beside it, and no run shows whether they would be lower if trapped far away.", "Another form of this crystal is 1 meV per atom lower, so this one may be unstable to a distortion that this supercell can't hold.", "The remaining notes are on the crystal's structure and ground state.", "At its size, the gap in r²SCAN is typically 20 to 40% too narrow, by our tests, and can be under half the real one."]}, "run_times": {"this_property": ["Our DFT code, r²SCAN DFPT permittivity and Born charges with their ground state (20 atoms, 72 k-points, further k-points of its own for the field's response): 71 s on 16 vCPUs (AMD EPYC).", "Our DFT code, RPA@r²SCAN dielectric matrix at one q-point with its ground state (20 atoms, 2 k-points, 1,318 empty bands, 150 eV screening cutoff): 34 s on 16 vCPUs (AMD EPYC).", "Our DFT code, DD-RSH-CAM single point (20 atoms, 64 k-points): 4.1 min on 16 vCPUs (AMD EPYC).", "Our DFT code, DD-RSH-CAM's screened stand-in single point with band energies (20 atoms, 64 k-points, bands at 3 k-points): 6.2 min on 16 vCPUs (AMD EPYC).", "Our DFT code, r²SCAN single point (20 atoms, 36 k-points): 16 s on 4 vCPUs (AMD EPYC).", "Our DFT code, HSE06 single point with band energies (20 atoms, 64 k-points, bands at 3 k-points): 4.0 min on 16 vCPUs (AMD EPYC).", "Our DFT code, r²SCAN single point with band energies (20 atoms, 64 k-points, bands at 4 k-points): 18 s on 4 vCPUs (AMD EPYC).", "Our DFT code, r²SCAN DFPT Γ-point phonons, permittivity and Born charges with their ground state (20 atoms, 72 k-points, further k-points of its own for the field's response): 2.4 min on 16 vCPUs (AMD EPYC).", "pydefect, finite-size charge corrections, 12 runs: 2 to 3 s each on 4 vCPUs, summing to 29 s.", "Our DFT code, DD-RSH-CAM single point of the perfect supercell for the step to the valence-band top (80 atoms, 1 k-point): 35 s on 16 vCPUs (Intel Xeon).", "Our DFT code, DD-RSH-CAM single point with band edges for the step to the valence-band top (20 atoms, 48 k-points): 46 s on 16 vCPUs (Intel Xeon).", "Its runs, timed or not, include those on the perfect crystal, and the semilocal search for the defect's structures."]}}